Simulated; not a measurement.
{"formula": "Cr2AlC", "space_group": "P6_3/mmc", "property": "the elastic constants, and the bulk, shear and Young's moduli, in a hybrid", "method": {"name": "small strains in a hybrid, starting from the crystal as relaxed in PBE0", "program": "dft", "run_in": "PBE0", "in_general": "The crystal is strained slightly along each independent direction, in the hybrid that relaxed it and its own magnetic order. Each cell's atoms are relaxed on a coarse k-mesh, and r²SCAN's change of stress on a fine one corrects for that, except in a magnetic or correlated insulator, or where a strain nearly closes r²SCAN's gap. The moduli are Hill's means at 0 K. The DFT code relaxes the crystal and each strained cell's atoms, and gives the stresses. Our own scripts combine them and fit the constants.", "caveats": ["Those differ slightly, which adds to the error of any difference between the runs, and can by itself fail a check."]}, "caution": "Some of these results are doubtful; see the notes after them.", "structure": {"cell": {"a": 2.861, "c": 12.966}, "sites": [["Cr", "4f", "1/3", "2/3", 0.5872], ["Al", "2c", "1/3", "2/3", 0.25], ["C", "2a", 0, 0, 0]], "relaxed_in": "PBE0", "starting_structure": "a calculated one from the Materials Project"}, "values": {"bulk_modulus_in_GPa": null, "shear_modulus_in_GPa": null, "Young's_modulus_in_GPa": null}, "notes_on_the_results": {"notes": ["There are no reliable elastic constants in PBE0. A strained cell lies 2.7 meV per atom lower than it would if its stress were linear in the strain, so the stresses give no reliable elastic constants. That can happen where a strain lets an open shell's orbitals or spins settle into another state, or where the crystal is near an instability.", "A linear fit to the stresses all the same gives, in GPa, C₁₁ = 278, C₁₂ = 42.5, C₁₃ = 52.5, C₃₃ = 312, C₄₄ = 111 (atoms relaxed under strains of about 2%, x along a and y in the plane of a and b, averaged over magnetic domains). Hill's mean of those gives a bulk modulus of 129 GPa and a shear modulus of 116 GPa. These numbers may be far off, and don't count as results."]}, "run_times": {"this_calculation": ["r²SCAN relaxation in a fixed cell for the elastic constants, 7 runs (16 atoms, 1,200 k-points, spin-polarised): from 5.0 min to 9.6 min (both of those: 5 steps) on 16 vCPUs, summing to 46 min.", "PBE0 relaxation in a fixed cell for the elastic constants, 7 runs (16 atoms, 32 k-points, spin-polarised): from 7.5 min (5 steps) to 48 min (10 steps) on 16 vCPUs, summing to 2.3 h.", "r²SCAN single point for the elastic constants, 13 runs (16 atoms, spin-polarised): from 16 s (32 k-points) to 63 s (64 k-points) on 4 vCPUs (Intel Xeon), summing to 8.2 min.", "r²SCAN single point for the elastic constants, 7 runs (16 atoms, 1,200 k-points, spin-polarised): 43 s to 2.3 min each on 16 vCPUs (AMD EPYC), summing to 11 min.", "PBE0 single point for the elastic constants, 6 runs (16 atoms, 64 k-points, spin-polarised): 8.1 to 16 min each on 16 vCPUs, summing to 72 min.", "Together these used 72 vCPU-hours."]}}